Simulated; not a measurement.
{"formula": "Li3BS3", "space_group": "Pnma", "property": "Seebeck coefficient against doping and temperature", "of": {"carriers": "electrons"}, "method": {"name": "Boltzmann equation at a constant relaxation time, on HSE06's bands with spin–orbit coupling, as our own script fitted them to its levels and r²SCAN's", "program": "Our DFT code and BoltzTraP2 26.3.1", "known_error": "In our only tests with gaps over 1 eV in r²SCAN, on three oxides and TiCoSb, whose gaps reach 2.2 eV, it fell short of all 14 measured coefficients, typically by a third. Our checks add no k-points between the lines that a note describes, so a value can occasionally be off by several times what they show, above all where many bands cross near an edge, as in a supercell."}, "notes": ["Each mass is that of one parabolic band with as many electrons and the same conductivity or Seebeck coefficient.", "The values without an axis are for grains of all orientations side by side.", "While one sign of carrier conducts, the coefficient depends on how the relaxation time changes with energy, and not on its length. The second set of values has scattering in proportion to the density of states, which in doped crystals missed measurements by more, nearly always falling short, and sometimes had the wrong sign.", "The highest power factor is sought among the dopings of 10¹⁷ to 10²¹ per cm³ that give the coefficient the carriers' own sign, and leave the Fermi level within 0.5 eV of the gap.", "Doping only moves the Fermi level in the static crystal's bands, which is crude at 10²¹ per cm³. Phonon drag and polarons are left out, and whether the crystal can be so doped or so heated isn't calculated.", "The remaining notes are on the crystal's structure and ground state.", "The gap in r²SCAN is typically 20 to 30% too narrow, by our tests."], "caution": "The crystal's structure or ground state is in some doubt; see the notes after the results.", "structure": {"cell": {"a": 8.117, "b": 10.099, "c": 6.164}, "sites": [["Li", "4c", 0.0045, 0.25, 0.0479], ["Li", "8d", 0.17, 0.5095, 0.6039], ["B", "4c", 0.3809, 0.25, 0.8824], ["S", "4c", 0.2976, 0.25, 0.1584], ["S", "8d", 0.078, 0.5939, 0.2417]], "relaxed_in": "r²SCAN", "starting_structure": "a measured one from the Crystallography Open Database"}, "values": {"net_doping_per_cm3": [1e+18, 1e+19, 1e+20, 1e+21], "seebeck_coefficient_microvolt_per_K": {"300 K": [-613, -415, -225, -79], "600 K": [-704, -506, -310, -127], "900 K": [-745, -546, -348, -155]}, "seebeck_coefficient_with_scattering_by_density_of_states_microvolt_per_K": {"300 K": [-552, -355, -167, -35], "600 K": [-644, -446, -251, -81], "900 K": [-696, -497, -300, -115]}, "seebeck_coefficient_by_axis_microvolt_per_K": {"a": {"300 K": [-591, -394, -201, -34], "600 K": [-660, -462, -264, -71], "900 K": [-696, -498, -299, -101]}, "b": {"300 K": [-621, -424, -234, -89], "600 K": [-716, -517, -321, -137], "900 K": [-755, -556, -359, -164]}, "c": {"300 K": [-614, -416, -227, -81], "600 K": [-707, -509, -312, -130], "900 K": [-747, -548, -351, -156]}}, "conductivity_over_relaxation_time_1e18_per_ohm_m_s": {"300 K": [0.018, 0.17, 1.7, 14], "600 K": [0.014, 0.14, 1.4, 12], "900 K": [0.011, 0.11, 1.1, 9.7]}, "conductivity_over_relaxation_time_by_axis_1e18_per_ohm_m_s": {"a": {"300 K": [0.012, 0.12, 1.1, 6.2], "600 K": [0.0073, 0.073, 0.69, 4.4], "900 K": [0.0047, 0.047, 0.45, 3.2]}, "b": {"300 K": [0.028, 0.28, 2.7, 24], "600 K": [0.024, 0.24, 2.4, 22], "900 K": [0.021, 0.2, 2.0, 18]}, "c": {"300 K": [0.013, 0.13, 1.3, 10], "600 K": [0.011, 0.11, 1.0, 9.0], "900 K": [0.0087, 0.087, 0.85, 7.5]}}, "fermi_level_above_the_conduction_band_bottom_eV": {"300 K": [-0.12, -0.06, 0.01, 0.12], "600 K": [-0.3, -0.18, -0.06, 0.09], "900 K": [-0.51, -0.33, -0.15, 0.06]}, "conductivity_mass_in_electron_masses": {"300 K": [1.6, 1.6, 1.7, 2.1], "600 K": [2.0, 2.0, 2.0, 2.4], "900 K": [2.5, 2.5, 2.5, 2.9]}, "seebeck_mass_in_electron_masses": {"300 K": [2.5, 2.5, 2.6, 2.7], "600 K": [2.6, 2.6, 2.5, 2.4], "900 K": [2.3, 2.3, 2.3, 2.1]}, "highest_power_factor_over_relaxation_time_1e10_W_per_m_K2_s": {"300 K": 10, "600 K": 21, "900 K": 24}, "doping_at_that_power_factor_per_cm3": {"300 K": 3e+20, "600 K": 6e+20, "900 K": 7e+20}, "seebeck_coefficient_at_that_power_factor_microvolt_per_K": {"300 K": -140, "600 K": -170, "900 K": -187}, "gap_of_these_bands_eV": 4.13}, "ground_state": {"method": "r²SCAN", "program": "our DFT code", "energy_above_hull_meV_per_atom": 0, "magnetic_order": "none"}, "notes_on_the_results": {"notes": ["The bands are r²SCAN's, corrected by a fit to HSE06's own levels at 36 k-points. Near the edges the fit misses a point that is left out of it by about 2 meV, on average.", "The bands have a gap of 4.13 eV, against a gap of 3.47 eV in r²SCAN with spin–orbit coupling.", "Within 0.3 eV of their bottom, the conduction bands have minima at the zone-boundary point k = (0, 0, 0.5) (one valley, shared by 2 bands). Here k is in the reciprocal axes of the conventional cell. Valleys with a barrier of under 15 meV between them count as one. Where two bands cross, the interpolation can make the crossing look like a valley.", "The sums count the calculated bands' states within 1.2 eV of the band edges, with BoltzTraP2's limit on the Fermi function's argument (fd._FD_XMAX) set to 60. For the second set, our script finds the mean squared velocity at each energy in bins of 0.005 meV, on up to eight randomly shifted k-meshes.", "BoltzTraP2 interpolated the bands from 567 k-points that symmetry leaves distinct, and misses further points near the edges by about 2 meV. The crystal's lattice planes lie up to 10.1 Å apart, so each k-point near a band edge was put on a line of 16 across the zone, at right angles to those planes. As a check, the sums were repeated with lines of half as many, and with a Fourier series that is smoother from one line to the next, each time with other random shifts. That changes the given tables of Seebeck coefficients and conductivities by 1% or less, with a coefficient's size taken as at least 86 μV/K and at most 500.", "The remaining notes are on the crystal's structure and ground state.", "Only estimates put some other structures of this formula higher, so one may still be lower. They rest partly on a stored DFT result in ABINIT's r²SCAN, shifted by a fit to the scale of our DFT code's r²SCAN, and partly on a structure that a learned potential relaxed, and DFT didn't."]}, "run_times": {"this_property": ["Our DFT code, r²SCAN+SOC single point with band energies, 4 runs (28 atoms, 24 k-points): from 12 s (bands at 6 k-points) to 60 s (bands at 94 k-points) on 16 vCPUs, summing to 2.0 min.", "Gaussian-process model of a hybrid's correction to the bands, 3 runs: 1 to 2 s each on 4 vCPUs (Intel Xeon), summing to 5 s.", "Our DFT code, HSE06+SOC single point with band energies, 2 runs (28 atoms, 12 k-points, light settings): 1.9 min (bands at 18 k-points) and 2.0 min (bands at 12 k-points) on 32 vCPUs.", "Our DFT code, r²SCAN+SOC single point with band energies, 4 runs (28 atoms, 24 k-points): from 59 s to 7.3 min (both of those: bands at 111 k-points) on 16 vCPUs (Intel Xeon), summing to 20 min.", "BoltzTraP2, band interpolation and Boltzmann transport, 3 runs (28 atoms, 18 bands): from 17 s (302 irreducible k-points) to 23 s (567 irreducible k-points) on 4 vCPUs (AMD EPYC), summing to 60 s.", "BoltzTraP2, band interpolation and search for valleys (28 atoms, 18 bands, 131 irreducible k-points): 3 s on 4 vCPUs (AMD EPYC).", "Together these used 8.0 vCPU-hours."]}}